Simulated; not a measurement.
{"what": "Modifying a surface, as before an etch: added HF, on hydroxylated bixbyite In₂O₃(111), with 3.4 bridging OH per nm²", "coverage": "6 HF molecules in the cell, which is 3.4 per nm², or 6 for each (1×1) cell of the unreconstructed face", "series": "The coverage changes, through 1, 2, 4, 6 and 8 in the cell.", "method": "Plane-wave PAW DFT in our DFT code, with a smooth cutoff centred on 570 eV, a Γ-centred 2×2 mesh, a dipole correction, and Gaussian smearing of 0.02 eV, extrapolated to zero. Slabs and gases were relaxed in r²SCAN+rVV10. RPBE, rev-vdW-DF2 and HSE06 are single points on the r²SCAN+rVV10 structures and lattice, and of those only rev-vdW-DF2 has dispersion. The cell keeps the untreated lattice, so a modified layer can be strained. Energies have no zero-point, thermal or spin–orbit terms, and none is a barrier. Each slab's energy had a search for lower electronic states, spin-polarised ones included (a lighter one in HSE06). Each gas is the lowest of a few shapes, in each functional's own lowest spin, which needn't be the measured ground state.", "starting_surface": "In₄₈H₁₂O₇₈, over 177.7 Å². The slab was cut from the bulk crystal, with 3 trilayers, of which the lowest is held. Water was split on it, at places that were sought with the learned potential PET-MAD and ranked in r²SCAN+rVV10. Its back has the same ending, which is held too.", "search": "Basin hopping with short anneals, on the learned potentials PET-MAD-XS and PET-MAD-S (1.6), which have no spin, tried 9,403 structures, with the added atoms on the surface, in its bonds and beneath it. From the lowest, 200 more were tried on another learned potential. The lowest structures with other added elements were also tried here, first on a learned potential. The surface's own atoms could move, but none was added or lost. A structure didn't count if a molecule had come off (but for a hydride that hydrogen bonds hold), if two like added atoms had bonded, if one lay among the held atoms, or if it stood over 6 Å above the starting top. DFT calculated 19 of them and relaxed 13, with PET-MAD-S choosing the optimiser's steps. The lowest in this cell needn't be the real surface's form, nor one that it can reach.", "known_errors": "This surface's values haven't been checked against measurements. On elemental metals, r²SCAN+rVV10 overbound 14 measured adatoms by a mean 12% of their bonds (0.41 eV), and RPBE erred by 5%. Against nine measured enthalpies of reactions among main-group gases, the bare electronic energies were off by a mean 2% (0.16 eV) in r²SCAN+rVV10, 8% in RPBE, 5% in rev-vdW-DF2 and 2% in HSE06. Against four of tungsten's fluorides, which also lack spin–orbit coupling, r²SCAN+rVV10 overbound by a mean 7% (0.9 eV). Removal energies haven't been checked against measurements, and aren't etch rates. They can jump by several eV between coverages, with how well the hole heals. Of about 1,600 whose remaining atoms another calculation also reached, a fifth were over 10% lower with the rest in its lowest known form. RPBE's removal energies can be far below the others'. In one test each on Si, TiN and HfO₂, relaxing the slabs in RPBE at its own volume raised them by 1, 5 and 19% (up to 0.65 eV), which closed under a fifth of that difference. A second search, twice as hard and from another seed, ended over 0.05 eV a cell above or below the first in 3 of 78 plain overlayers, and in 33 of 76 rebuilt layers. Those 33 differed by a median 3% of the mean reaction energy (0.04 eV), and four by over 10%. On the same structures and one k-point, VASP differed from our DFT code by a mean 0.7% in both 173 reaction energies (0.01 eV) and 100 removal energies (0.03 eV). Lower structures can still have been missed. A rebuilt layer's shift of levels depends on the structure that its search ended in, which all the methods share. In 76 such layers a second search moved it by a mean 22% (0.24 eV) in r²SCAN+rVV10, and by up to 2 eV, with a change of sign. It moved 78 plain overlayers' shifts by a mean 4%, and seven of those by 0.05 to 0.5 eV.", "lowest_structure_in_r²SCAN+rVV10": "Back bonds broken in the cell: 3 (3 of them to the starting surface's bridging OH, NHₓ or F). Added atoms that lie beneath a neighbour, other than H on N, O or a halogen: 0. Still whole: 0 of the 6 HF. Formed, and still on the surface: 3 H₂O (3 bonded to an atom of the surface).", "reaction_energies_eV (negative is downhill)": [{"reaction": "HF(g) → HF(surface, split or whole)", "mean_from_the_starting_surface": {"r²SCAN+rVV10": -1.54, "RPBE": -0.86, "rev-vdW-DF2": -1.27, "HSE06": -1.31}, "methods_on_its_sign": "they agree", "mean_from_4_to_6_in_the_cell": {"r²SCAN+rVV10": -1.44, "RPBE": -0.73, "rev-vdW-DF2": -1.17, "HSE06": -1.18}}], "taking_off_an_atom": {"about": "The energy to take one atom of the surface into the gas, alone or with ligands from within 5 Å. PET-MAD-S ranked up to 12 unlike atoms that have enough within that reach, mostly with only their own and the nearest others, and DFT relaxed what the easiest of those left behind. That had no further search, so each value is an upper bound on its reaction's energy in this cell. A lone atom was taken from a modified site. Bonds and moves are net changes, since a like atom can drop into the hole. Only these products were tried.", "from_this_surface": [{"leaves_as": "InF₃(g)", "its_unpaired_electrons_in_r²SCAN+rVV10": 0, "energy_eV": {"r²SCAN+rVV10": 6.3, "RPBE": 3.12, "rev-vdW-DF2": 5.11, "HSE06": 5.08}, "methods_on_the_sign": "they agree", "bonds_cut": {"In–O": 6, "In–F": 3}, "its_ligands": "It had none of its 3 ligands, and took 3 from other atoms.", "atoms_tried": 4, "largest_move_of_the_rest_Å": 0.9}, {"leaves_as": "H₂O(g)", "its_unpaired_electrons_in_r²SCAN+rVV10": 0, "energy_eV": {"r²SCAN+rVV10": 1.48, "RPBE": 0.74, "rev-vdW-DF2": 1.27, "HSE06": 1.23}, "methods_on_the_sign": "they agree", "bonds_cut": {"In–O": 1}, "net_bonds_gained_by_the_rest": {"In–F": 1}, "its_ligands": "It had 2 of its 2 ligands already.", "atoms_tried": 8, "largest_move_of_the_rest_Å": 1.49}]}, "the_modified_layer": {"about": "All in r²SCAN+rVV10, as means over each group. For the surface's own atoms, two numbers are the values before and after the modification. Bonds are judged by distance. A back bond joins two of the starting surface's atoms, other than H and terminal groups, and counts as broken once it's 25% longer or another atom has gone into it. ICOHP (more negative for a stronger covalent bond, and not a bond energy) and the bond order ICOBI come from our DFT code's own, still provisional projection, and compare only between bonds of the same elements. Bader's charges are left out where their basins are in doubt. Löwdin's depend on the projection, and show only trends.", "added_atoms": [{"atoms": "6 F, bonded to 1 In", "height_over_those_Å": 1.97, "Bader_charge_e": -0.77, "Löwdin_charge_e": -0.56, "F–In": {"length_Å": 2.042, "ICOHP_eV": -4.56, "ICOBI": 0.45}}, {"atoms": "6 H, bonded to 1 O", "height_over_those_Å": 0.47, "Bader_charge_e": 0.64, "Löwdin_charge_e": 0.42, "H–O": {"length_Å": 0.983, "ICOHP_eV": -9.08, "ICOBI": 0.75}}], "lowest_and_highest_added_atom_over_the_starting_top_Å": [-0.83, -0.27], "mean_distance_to_the_nearest_like_added_atom_Å": {"H": 2.89, "F": 3.28}, "the_surface's_atoms": [{"atoms": "6 In, bonded to 1 F of the added atoms", "rise_Å": 0.01, "Bader_charge_e": [1.93, 1.99], "change_of_Löwdin_charge_e": 0.05, "back_bonds_an_atom": {"before": 5.5, "kept": 5.0, "broken": 0.5}, "kept_back_bonds": {"to": "O", "length_Å": [2.178, 2.205], "ICOHP_eV": [-3.59, -3.3], "ICOBI": [0.443, 0.391]}}, {"atoms": "6 O, bonded to 1 H of the added atoms", "rise_Å": 0.32, "Bader_charge_e": [-1.25, -1.26], "change_of_Löwdin_charge_e": 0.09, "back_bonds_an_atom": {"before": 2.5, "kept": 2.0, "broken": 0.5}, "kept_back_bonds": {"to": "In", "length_Å": [2.167, 2.214], "ICOHP_eV": [-3.93, -3.1], "ICOBI": [0.499, 0.347]}}], "broken_back_bonds_in_the_cell": 3}, "levels_eV": {"about": "The edges are the highest filled and lowest empty levels on the mesh, from the vacuum over the top face. The whole slab's are often states of its untreated back, so the upper half's take only levels with a third or more of their weight above about the starting slab's middle, and can jump by 1 eV or more as a level crosses that share. They are a thin slab's, which may be surface states, and aren't the bulk's ionisation energy or electron affinity.", "edges": {"r²SCAN+rVV10": {"before": {"whole_slab": [-5.77, -4.0], "upper_half": [-5.77, -4.0]}, "after": {"whole_slab": [-7.36, -5.42], "upper_half": [-7.36, -5.42]}}, "HSE06": {"before": {"whole_slab": [-6.43, -3.7], "upper_half": [-6.43, -3.7]}, "after": {"whole_slab": [-8.09, -5.18], "upper_half": [-8.12, -5.18]}}}, "rise_of_the_vacuum_level_over_the_held_atoms'_potential": {"r²SCAN+rVV10": 1.58, "RPBE": 1.53, "rev-vdW-DF2": 1.5, "HSE06": 1.65}}, "other_structures": {"others_that_r²SCAN+rVV10_relaxed_to_within_0.01_to_0.2_eV_a_cell": 3, "some_with_other_sites_or_bonds (which needn't be the next lowest)": [{"r²SCAN+rVV10_energy_above_this_one_eV_a_cell": 1.02, "added_atoms": "6 F bonded to 1 In; 6 H bonded to 1 O. Broken bonds of the surface's own: 0."}]}, "structure": {"about": "Relaxed in r²SCAN+rVV10, in Cartesian Å, and without its 89 deepest atoms.", "cell": [[14.324, 0.0, 0.0], [-7.162, 12.405, 0.0], [0.0, 0.0, 30.0]], "added": ["F 1.85 3.50 12.37", "F 3.20 12.26 12.37", "F -5.06 9.04 12.37", "H -2.60 7.80 12.24", "H 0.90 10.75 12.24", "H 1.69 6.25 12.24", "F -1.80 9.20 12.01", "F 0.09 6.25 12.01", "F 1.71 9.35 12.01", "H -1.86 5.05 11.81", "H -1.86 11.49 11.81", "H 3.71 8.27 11.81"], "others": ["H 2.45 4.94 12.46", "H 1.66 12.06 12.46", "H -4.11 7.82 12.46", "H -5.38 11.37 12.27", "H 0.00 2.06 12.27", "H 5.37 11.38 12.26", "O -3.37 7.18 12.26", "O 0.74 11.73 12.26", "O 2.63 5.90 12.26", "O -5.48 11.54 11.32", "O -0.09 1.89 11.32", "O 5.57 11.38 11.32", "O 10.92 2.35 10.86", "O 3.73 1.77 10.86", "O -1.87 11.68 10.86", "O 6.82 8.29 10.86", "O -2.03 4.94 10.86", "O 3.89 8.18 10.86", "O 5.49 5.23 10.85", "O 7.04 2.14 10.85", "O 8.94 5.03 10.85", "In 7.29 6.29 10.46", "In 5.23 3.17 10.46", "In 8.96 2.95 10.46", "In 1.86 2.81 10.44", "In 8.66 9.38 10.44", "In 10.96 0.21 10.44", "In 3.58 6.09 10.29", "In 7.25 0.06 10.29", "In 10.64 6.25 10.29", "In 7.16 12.40 10.22", "In 5.38 9.53 10.03", "In -3.78 12.30 10.03", "In -1.61 2.98 10.03", "In -1.77 9.54 10.01", "In -0.22 6.11 10.01", "In 1.98 9.16 10.01", "O 0.23 10.31 9.68", "O -1.88 7.45 9.68", "O 1.64 7.05 9.68", "O 3.24 4.13 9.59", "O 9.12 0.74 9.59", "O 9.12 7.53 9.59", "O -3.84 10.17 9.51", "O 0.27 4.00 9.51", "O 3.56 10.64 9.51", "O 7.21 10.53 9.23", "O 1.60 0.98 9.23", "O 12.67 0.90 9.23"]}, "run_times": ["r²SCAN+rVV10 relaxation of the starting surface in our DFT code, with other functionals' single points (138 atoms): 1,488 s on 16 vCPUs (Intel Xeon).", "r²SCAN+rVV10 relaxations of a gas in our DFT code, with other functionals' single points, 3 runs (2 to 4 atoms): 164 to 1,851 s each on 8 vCPUs (AMD EPYC, Intel Xeon).", "relaxations with the treatment undone, on the learned potential PET-MAD-S (1.6): 81 s on 16 vCPUs (AMD EPYC).", "HSE06 single points in our DFT code, from r²SCAN+rVV10's states (138 atoms): 56 s on one H200.", "basin hopping on the learned potentials PET-MAD-XS and PET-MAD-S (1.6), 2 runs (150 atoms): 5,904 to 6,749 s each on 16 vCPUs (AMD EPYC, Intel Xeon).", "random changes to structures, with no calculation: 8 s on 4 vCPUs (Intel Xeon).", "relaxations with a learned potential, and not DFT, 2 runs (150 atoms): 2 to 30 s each on one shared H100.", "r²SCAN+rVV10 relaxations of a coverage's candidates in our DFT code, with other functionals' single points (150 atoms): 2,954 s on 16 vCPUs (AMD EPYC).", "r²SCAN+rVV10 relaxations of the surfaces that products leave behind, in our DFT code, with other functionals' single points (147 atoms): 1,895 s on 16 vCPUs (AMD EPYC).", "HSE06 single points in our DFT code, from r²SCAN+rVV10's states (147 atoms): 5,019 s on 32 vCPUs (Intel Xeon)."]}